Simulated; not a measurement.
{"molecule": "Mo(cod)(CO)3", "what": "The cross section and rate for the ionisation of tricarbonyl(1,5-cyclooctadiene)molybdenum by electrons, with its polarisability, in the gas", "formula": "C11H12MoO3", "ligands": {"cod": "1,5-cyclooctadiene", "CO": "carbonyl"}, "about": "Each species is calculated as one molecule in vacuum, in its lowest form found. Molecules are chosen to fill series, and some have never been made.", "series": ["The ions of Mo(CO)3L (L neutral), in the gas", "The ions of Mo(cod)(CO)ₙ, in the gas"], "method": {"structure": "The lowest form found of the neutral, a singlet, from starts that the learned potential OrbMol-v2 proposed. It was relaxed in ωB97X-D3(BJ), in PySCF.", "cross_section": "The binary-encounter-Bethe (BEB) model of Kim and Rudd (Phys. Rev. A 50, 3954), a formula with no fitted constant, on the binding and kinetic energies of Hartree–Fock orbitals from PySCF 2.15.1. Those are in def2-TZVP. The level with the largest share (99%) of the orbital that ωB97X-D3(BJ)'s ion lacks is moved to ωB97M-V's vertical ionisation energy, as is any that lies above that, and the others keep Hartree–Fock's energies, which are often too deep. The rates depend strongly on those levels, so they're rougher than the peak. It's the total over all the ions that a collision gives, but leaves out excitation followed by autoionisation. Orbitals of like energies are listed together. Atoms beyond Ne have that basis uncontracted, and SBKJC core potentials, after Huo and Kim (Chem. Phys. Lett. 319, 576). Ionisation from those cores is left out.", "on_G₀W₀'s_levels": "The same sum, on ωB97X-D3(BJ)'s orbitals in that basis, with their binding energies from PySCF's G₀W₀ (density-fitted, by analytic continuation), and with no level moved. Each estimates a band of the photoelectron spectrum, without spin–orbit coupling, though beyond about 20 eV a real band often breaks up into satellites. Levels that DFT puts deeper than 40 eV only keep DFT's energies, and are marked so. A level's make-up is Löwdin's, in the free atoms' orbitals.", "dipole_and_polarisability": "ωB97M-V without its VV10 term, in PySCF, with all electrons in x2c-TZVPPall and diffuse functions. The polarisability is the electronic part alone, from the dipole in small static fields."}, "checks_against_measurements": ["On 1 measured peak cross section of a transition metal's compound, BEB on Hartree–Fock's levels is off by 0.30 Å² (2.0%), but that is too few to judge. BEB on G₀W₀'s levels is off by 9.7%.", "The rates, and the cross sections away from the peak, aren't checked.", "On 23 measured first photoelectron bands of transition metals' compounds (mostly closed shells), G₀W₀ is off by a mean of 0.25 eV (2.6%) and at most 0.7 eV, which passes the limit of 5% that was set beforehand. Their deeper levels aren't checked.", "On 16 measured polarisabilities (of hydrides, halides, three metallocenes and OsO4), ωB97M-V is off by a mean of 0.31 Å³ (3.6%), which passes the limit of 6% that was set beforehand, as do its trends. It had no case like this one, so this counts as unchecked."], "vertical_ionisation_energy_eV": {"ωB97M-V": 6.91, "PBE0-D3(BJ)": 7.12, "r²SCAN-D4": 7.2, "B2GP-PLYP-D3(BJ)": 7.3}, "Hartree–Fock_orbitals_[binding_eV,kinetic_eV,electrons]": [[7.7, 45.7, 2, "moved to the ionisation energy"], [8.0, 44.2, 4], [10.7, 33.1, 4], [13.1, 34.6, 4], [13.7, 35.7, 2], [14.2, 31.2, 2], [14.7, 33.9, 4], [15.7, 50.2, 4], [16.0, 43.8, 4], [16.2, 51.4, 4], [16.3, 34.3, 2], [16.6, 48.1, 6], [16.8, 30.4, 2], [17.1, 45.3, 2], [17.8, 29.9, 4], [18.8, 27.2, 2], [19.8, 29.5, 2], [20.7, 66.8, 4], [21.1, 48.2, 2], [21.2, 54.4, 2], [22.8, 36.7, 2], [25.4, 37.1, 2], [26.3, 38.5, 2], [29.2, 38.2, 4], [31.1, 35.6, 2], [39.7, 76.8, 6], [49.2, 49.0, 6], [80.2, 32.5, 2], [306.9, 436.0, 22], [560.8, 794.4, 6]], "BEB_cross_section_Å²": {"8 eV": 0.273, "10 eV": 1.48, "12 eV": 2.89, "15 eV": 5.28, "20 eV": 11.0, "30 eV": 20.8, "50 eV": 29.4, "70 eV": 31.7, "100 eV": 31.4, "200 eV": 25.5, "500 eV": 15.3, "1000 eV": 9.34}, "its_peak": {"eV": 80, "Å²": 31.9}, "BEB_rate_coefficient_for_Maxwellian_electrons_m³_per_s": {"kT = 2 eV": {"value": 1.7e-15, "with_the_methods'_highest_and_lowest_ionisation_energies": [1.5e-15, 1.7e-15]}, "kT = 3 eV": {"value": 9.2e-15, "with_the_methods'_highest_and_lowest_ionisation_energies": [8.5e-15, 9.2e-15]}, "kT = 5 eV": {"value": 4.6e-14, "with_the_methods'_highest_and_lowest_ionisation_energies": [4.5e-14, 4.6e-14]}, "kT = 10 eV": {"value": 2.2e-13, "with_the_methods'_highest_and_lowest_ionisation_energies": [2.1e-13, 2.2e-13]}}, "on_G₀W₀'s_levels": {"G₀W₀_levels_[binding_eV,kinetic_eV,electrons,make-up]": [[7.0, 48.1, 2, "66% Mo 4d"], [7.4, 46.4, 4, "63% Mo 4d"], [10.0, 35.2, 4, "78% C 2p"], [11.9, 35.5, 4, "66% C 2p, 30% H 1s"], [12.4, 37.1, 2, "73% C 2p, 21% H 1s"], [13.1, 32.2, 2, "58% C 2p, 38% H 1s"], [13.3, 35.7, 4, "68% C 2p, 22% H 1s"], [13.5, 52.2, 2, "32% C 2p, 28% O 2p"], [13.8, 49.6, 2, "31% O 2p, 30% C 2p"], [14.2, 44.4, 2, "43% C 2p, 24% O 2p"], [14.3, 51.9, 6, "57% O 2p, 35% C 2p"], [14.7, 35.5, 2, "63% C 2p"], [14.7, 49.5, 4, "57% O 2p, 36% C 2p"], [14.8, 41.7, 4, "52% C 2p, 26% O 2p"], [15.2, 35.1, 2, "55% C 2p, 20% O 2p"], [15.9, 30.4, 4, "65% C 2p, 22% H 1s"], [16.9, 28.5, 2, "56% C 2p, 28% H 1s"], [17.5, 55.3, 2, "34% O 2p, 21% C 2p"], [17.7, 43.0, 2, "36% C 2p"], [17.7, 68.2, 2, "51% O 2p"], [17.9, 59.5, 2, "36% O 2p, 25% C 2s"], [18.6, 36.5, 2, "47% C 2p, 27% C 2s"], [20.0, 37.5, 2, "42% C 2p, 31% C 2s"], [22.0, 38.0, 2, "45% C 2s, 33% C 2p"], [22.6, 39.2, 2, "46% C 2s, 35% C 2p"], [24.8, 39.0, 4, "63% C 2s"], [26.4, 36.1, 2, "69% C 2s"], [33.3, 78.0, 6, "58% O 2s"], [44.0, 49.3, 6, "96% Mo 4p", "DFT's"], [71.0, 32.9, 2, "93% Mo 4s", "DFT's"], [280.7, 435.5, 22, "99% C 1s", "DFT's"], [524.2, 793.7, 6, "100% O 1s", "DFT's"]], "BEB_cross_section_Å²": {"8 eV": 0.464, "10 eV": 1.78, "12 eV": 3.45, "15 eV": 6.86, "20 eV": 14.6, "30 eV": 25.9, "50 eV": 35.2, "70 eV": 37.4, "100 eV": 36.6, "200 eV": 29.3, "500 eV": 17.4, "1000 eV": 10.6}, "its_peak": {"eV": 76, "Å²": 37.4}, "BEB_rate_coefficient_for_Maxwellian_electrons_m³_per_s": {"kT = 2 eV": 2.1e-15, "kT = 3 eV": 1.2e-14, "kT = 5 eV": 6e-14, "kT = 10 eV": 2.7e-13}, "agreement": "Its first level, at 6.98 eV, is 1% above ωB97M-V's vertical ionisation energy. Its peak is 17% above that on Hartree–Fock's levels, and its rate at kT = 3 eV is 28% above theirs."}, "in_ωB97M-V": {"dipole_moment_D": 5.9, "mean_polarisability_Å³": 27.3}, "atoms_in_ωB97X-D3(BJ)_Å": "Mo 0.000 0.000 0.000; C -0.590 2.438 1.760; C 0.662 2.970 1.040; C 1.157 2.059 -0.073; C 2.150 1.111 0.069; C 2.853 0.772 1.362; C 1.941 0.706 2.605; C 0.532 0.182 2.369; C -0.572 0.953 2.065; H -0.765 3.010 2.690; H -1.475 2.639 1.130; H 1.471 3.155 1.760; H 0.421 3.952 0.605; H 0.920 2.377 -1.096; H 2.642 0.750 -0.840; H 3.660 1.507 1.539; H 3.354 -0.198 1.229; H 2.424 0.051 3.346; H 1.874 1.693 3.084; H 0.328 -0.819 2.758; H -1.555 0.519 2.281; C 0.096 -0.307 -1.962; O 0.181 -0.514 -3.092; C 1.215 -1.482 0.217; O 1.943 -2.372 0.348; C -1.460 -1.338 0.160; O -2.277 -2.143 0.263", "run_times": ["ωB97X-D3(BJ) relaxations of a neutral species, with its vibrations, and its single points in four functionals and with spin–orbit coupling, and its ions at that structure, its Hartree–Fock orbitals and its dipole in small fields, in PySCF (27 atoms): 3,542 s on 16 vCPUs (AMD EPYC).", "ωB97X-D3(BJ) single points of a neutral and its cation, with the neutral's Hartree–Fock orbitals and G0W0 levels, in PySCF (27 atoms): 479 s on 32 vCPUs (Intel Xeon)."]}